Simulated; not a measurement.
{"material": "amorphous SiO₂/largely crystalline HfO₂ with an oxide layer of 50% Cs and 50% Te", "family": "dipole layers between amorphous silica and largely crystalline hafnia", "design": {"dopant": "Te", "codopant": "Cs", "share": 50}, "added_cations_1e14_per_cm2": {"Cs": 3.63, "Te": 3.63}, "method": "Learned potentials made this structure. NEP89 quenched the two films, and PET-MAD relaxed them, and then, with every mass set to 25 u, melted the middle of the stack at 5000 K, held it at 3200 K for 4.5 ps, cooled it to 1400 K in 9 ps and then to 100 K, and relaxed it. r²SCAN at 500 eV (PAW, Γ point, dipole correction) then relaxed it for up to 12 steps, towards 0.12 eV/Å. Atoms tagged 0 stayed where the potentials put them, and those tagged 2 moved as one body. The undoped stacks' and crystalline oxides' values were calculated beforehand in the DFT code, with the same PAW files. A threshold shift is the vacuum step of a blank, which is the same stack with a layer of HfO₂, less this stack's.", "check_against_measurements": "This method missed its check: for six elements, differences between mean shifts were 0.32 V off, where 0.25 was allowed and predicting no change gives 0.44. That supports a large change's direction, and not its size. The other quantities are unchecked. No measured shift was compared for Cs. No measured shift was compared for Te.", "limits": "There is no silicon channel, gate metal or fixed charge, and the layer was put at the interface by hand. The potentials have no explicit long-range electrostatics. PET-MAD's energies favour large dipoles more than r²SCAN's do, so it probably exaggerates differences between layers. The slab's free faces can set its gap. The melt's height is fixed by an assumed volume for each oxide, which the added thickness mostly repeats.", "note": "This is one small glass. Its step scatters from glass to glass by 0.6 to 1.2 V, depending on the layer, so only the mean of many is a prediction. A state's shares are as the DFT code divides it among the atoms, and another division would give other shares.", "zero_of_the_shifts": "The blank only adds HfO₂ to HfO₂, which should shift nothing, yet its vacuum step lies 0.26 ± 0.05 V from that of the stack with no layer, for an unknown cause. So the zero of these shifts is unsure by about that much, and those from the blank were mostly more negative than the measured ones.", "threshold_shift_of_all_cells_V": {"mean": -1.445, "standard_error": 0.093, "cells": 127, "mean_from_the_stack_with_no_layer": -1.183}, "r2SCAN": {"vacuum_step_hafnia_less_silica_eV": -0.792, "slab_gap_eV": 3.146, "highest_filled_state_shares": {"O": 0.76, "Si": 0.02, "Hf": 0.01, "Cs": 0.0, "Te": 0.21}, "lowest_empty_state_shares": {"O": 0.42, "Si": 0.01, "Hf": 0.04, "Cs": 0.02, "Te": 0.52}, "threshold_shift_V": -0.888, "largest_force_left_eV_per_angstrom": 0.113, "dopants": {"Cs": {"effective_coordination_number": 6.74, "oxygen_bond_angstrom": 3.177, "share_of_its_oxygens_on_Si": 0.52, "share_of_its_oxygens_on_Hf": 0.43}, "Te": {"effective_coordination_number": 3.63, "oxygen_bond_angstrom": 1.954, "share_of_its_oxygens_on_Si": 0.14, "share_of_its_oxygens_on_Hf": 0.71}}, "Si_O_Si_bridges": 46, "oxygens_on_one_Si": 4, "O_O_bonds": 0}, "structure_from_the_learned_potentials": {"cell_angstrom": [10.5, 10.5, 30.0], "elements": "O O Si O O Si O Si Si O O O Si O O O O O O O O O O Si O O O O O Si Si O Si Si O O O O Si O O O O Si Si O Si Si Si O O Si Si O Si O O O Si O O O Si O Si O O Si O O O Si O O Hf O O O Hf O Hf O O O O O O Hf O O Hf O O O O O Hf O Hf O Hf O Hf O Hf Hf O Hf Hf Hf O Hf O O Hf O O Hf O Hf O Hf O O O O O O O O Hf Hf O Hf O O O O Hf O Hf O O O O Cs O O Te Te O Cs Te O Cs O Te Cs O O O O", "tags": "101110010000011110111100011001100101111000100010100000101101001000011010121221211211122112111121122211222212222121212122112212211112111222211212111111111111111111", "positions_angstrom": [[6.902, 7.421, 11.248], [4.267, 9.809, 8.651], [2.306, 0.687, 11.729], [9.178, 4.082, 17.493], [10.271, 2.251, 12.996], [1.011, 0.326, 6.604], [6.202, 9.382, 6.731], [7.269, 0.089, 11.746], [4.406, 6.244, 7.073], [1.91, 1.123, 5.502], [3.037, 5.492, 7.463], [6.726, 3.792, 5.043], [10.164, 8.204, 6.491], [1.032, 6.331, 9.929], [8.057, 0.888, 12.936], [3.381, 10.045, 12.259], [8.31, 3.12, 11.531], [7.624, 4.59, 7.461], [2.395, 8.764, 10.135], [6.131, 9.656, 12.378], [2.288, 2.072, 12.51], [2.562, 0.878, 10.133], [8.337, 10.475, 7.721], [10.288, 6.881, 9.033], [7.386, 8.302, 8.77], [2.025, 4.012, 9.247], [8.301, 9.614, 10.928], [5.408, 3.419, 7.325], [9.9, 5.67, 8.027], [2.265, 8.892, 11.768], [6.146, 8.003, 12.615], [10.489, 1.35, 7.309], [3.357, 1.663, 6.029], [1.805, 5.016, 10.5], [8.288, 2.269, 6.39], [0.901, 4.174, 11.573], [3.118, 5.493, 11.334], [3.684, 5.635, 14.014], [7.919, 8.171, 10.274], [9.252, 4.658, 5.539], [2.946, 2.609, 7.31], [0.332, 9.541, 5.878], [2.131, 7.534, 12.615], [2.288, 4.052, 7.638], [7.985, 3.82, 6.071], [8.599, 2.178, 9.025], [7.558, 2.551, 10.22], [4.647, 9.438, 7.11], [2.757, 10.058, 9.183], [0.233, 6.815, 5.856], [1.908, 10.267, 7.828], [6.268, 4.406, 8.314], [8.918, 1.454, 7.628], [4.84, 5.424, 5.707], [1.107, 3.164, 12.841], [10.433, 8.205, 8.105], [1.062, 10.064, 11.961], [6.534, 3.722, 9.737], [7.622, 9.087, 7.385], [9.223, 7.22, 10.19], [4.16, 0.255, 6.257], [5.475, 5.844, 8.281], [8.642, 2.436, 12.996], [4.175, 7.852, 6.863], [10.364, 5.351, 6.494], [8.543, 8.26, 6.332], [1.026, 4.237, 6.637], [3.43, 6.427, 12.662], [4.632, 7.461, 12.359], [4.233, 2.712, 5.113], [6.738, 1.223, 10.694], [5.255, 3.833, 5.728], [8.254, 6.062, 19.271], [6.574, 0.765, 24.897], [6.898, 2.48, 20.828], [6.577, 4.264, 24.906], [1.322, 0.763, 24.897], [8.325, 2.408, 19.341], [2.618, 9.505, 24.528], [8.146, 3.286, 14.228], [6.885, 5.944, 20.812], [9.344, 2.512, 23.138], [7.981, 0.686, 21.079], [2.798, 4.26, 20.984], [5.478, 0.817, 21.287], [9.015, 7.764, 24.949], [6.622, 6.011, 22.945], [4.226, 4.217, 19.423], [5.479, 4.278, 21.217], [6.618, 9.514, 22.94], [1.568, 5.992, 20.811], [0.227, 0.779, 21.241], [7.927, 7.766, 21.164], [5.368, 7.671, 21.122], [6.623, 2.521, 22.943], [3.042, 6.005, 19.313], [9.436, 4.271, 19.494], [1.37, 6.009, 22.945], [2.62, 2.508, 24.531], [6.574, 7.766, 24.898], [6.812, 9.559, 20.776], [8.022, 4.246, 21.016], [7.87, 9.511, 24.523], [4.09, 9.507, 23.138], [10.456, 0.762, 23.423], [7.871, 2.51, 24.527], [2.853, 0.834, 21.134], [7.871, 6.011, 24.53], [2.619, 6.006, 24.532], [10.456, 7.761, 23.424], [3.764, 7.758, 24.955], [4.229, 0.864, 19.541], [3.768, 4.257, 24.957], [10.211, 5.678, 15.575], [5.205, 7.759, 23.427], [0.257, 7.688, 21.349], [4.093, 6.009, 23.144], [9.446, 0.656, 19.552], [1.322, 7.758, 24.9], [10.459, 4.262, 23.428], [2.765, 7.984, 20.725], [1.608, 9.686, 20.772], [9.015, 0.759, 24.948], [9.342, 9.513, 23.132], [1.933, 0.835, 15.78], [3.763, 0.753, 24.95], [1.373, 2.518, 22.944], [2.405, 10.478, 18.863], [0.258, 4.264, 21.252], [2.937, 2.549, 19.125], [1.493, 1.492, 17.771], [5.21, 4.261, 23.431], [0.226, 6.042, 19.35], [1.681, 2.572, 20.88], [5.517, 2.518, 19.302], [4.095, 2.511, 23.144], [1.369, 9.51, 22.941], [9.018, 4.26, 24.951], [5.204, 0.759, 23.425], [4.187, 4.424, 17.298], [9.416, 7.734, 19.796], [1.326, 4.261, 24.905], [8.204, 9.437, 19.224], [9.343, 6.012, 23.141], [0.395, 2.506, 19.314], [6.849, 5.925, 16.249], [5.549, 5.974, 19.226], [10.18, 0.792, 17.582], [3.746, 1.122, 15.406], [2.932, 4.584, 15.82], [1.385, 3.949, 14.192], [9.111, 5.929, 12.85], [10.153, 3.876, 15.858], [1.506, 3.432, 16.83], [7.221, 1.766, 16.706], [4.288, 1.057, 17.176], [4.253, 7.558, 19.466], [10.056, 9.596, 14.696], [6.905, 7.596, 13.921], [3.846, 3.01, 15.045], [0.159, 9.356, 19.449], [5.366, 9.693, 19.334]]}, "structure_after_r2SCAN": {"cell_angstrom": [10.5, 10.5, 30.0], "elements": "O O Si O O Si O Si Si O O O Si O O O O O O O O O O Si O O O O O Si Si O Si Si O O O O Si O O O O Si Si O Si Si Si O O Si Si O Si O O O Si O O O Si O Si O O Si O O O Si O O Hf O O O Hf O Hf O O O O O O Hf O O Hf O O O O O Hf O Hf O Hf O Hf O Hf Hf O Hf Hf Hf O Hf O O Hf O O Hf O Hf O Hf O O O O O O O O Hf Hf O Hf O O O O Hf O Hf O O O O Cs O O Te Te O Cs Te O Cs O Te Cs O O O O", "tags": "101110010000011110111100011001100101111000100010100000101101001000011010121221211211122112111121122211222212222121212122112212211112111222211212111111111111111111", "positions_angstrom": [[6.834, 7.393, 11.198], [4.267, 9.809, 8.651], [2.136, 0.675, 11.715], [8.613, 4.252, 17.29], [10.036, 2.284, 13.063], [1.011, 0.326, 6.604], [6.202, 9.382, 6.731], [7.143, 0.072, 11.673], [4.406, 6.244, 7.073], [1.91, 1.123, 5.502], [3.037, 5.492, 7.463], [6.726, 3.792, 5.043], [10.164, 8.204, 6.491], [1.026, 6.325, 9.92], [7.836, 0.882, 12.907], [3.201, 10.056, 12.323], [8.214, 3.092, 11.49], [7.624, 4.59, 7.461], [2.39, 8.754, 10.126], [5.941, 9.643, 12.176], [2.032, 2.05, 12.511], [2.524, 0.871, 10.142], [8.337, 10.475, 7.721], [10.288, 6.881, 9.033], [7.386, 8.302, 8.77], [2.018, 3.997, 9.237], [8.242, 9.591, 10.955], [5.408, 3.419, 7.325], [9.9, 5.67, 8.027], [2.146, 8.887, 11.748], [6.02, 8.018, 12.514], [10.489, 1.35, 7.309], [3.357, 1.663, 6.029], [1.701, 4.959, 10.496], [8.288, 2.269, 6.39], [0.685, 4.088, 11.43], [2.966, 5.385, 11.426], [3.563, 5.716, 14.078], [7.894, 8.156, 10.275], [9.252, 4.658, 5.539], [2.946, 2.609, 7.31], [0.332, 9.541, 5.878], [2.026, 7.526, 12.592], [2.288, 4.052, 7.638], [7.985, 3.82, 6.071], [8.599, 2.178, 9.025], [7.505, 2.52, 10.175], [4.647, 9.438, 7.11], [2.754, 10.057, 9.189], [0.233, 6.815, 5.856], [1.908, 10.267, 7.828], [6.268, 4.406, 8.314], [8.918, 1.454, 7.628], [4.84, 5.424, 5.707], [0.858, 3.179, 12.782], [10.433, 8.205, 8.105], [0.91, 10.028, 11.852], [6.493, 3.708, 9.722], [7.622, 9.087, 7.385], [9.211, 7.222, 10.184], [4.16, 0.255, 6.257], [5.475, 5.844, 8.281], [8.407, 2.434, 12.982], [4.175, 7.852, 6.863], [10.364, 5.351, 6.494], [8.543, 8.26, 6.332], [1.026, 4.237, 6.637], [3.302, 6.412, 12.665], [4.534, 7.388, 12.293], [4.233, 2.712, 5.113], [6.675, 1.184, 10.576], [5.255, 3.833, 5.728], [7.586, 6.195, 19.071], [5.874, 0.914, 24.682], [6.234, 2.624, 20.625], [5.878, 4.414, 24.692], [0.623, 0.912, 24.682], [7.67, 2.572, 19.137], [1.919, 9.654, 24.313], [7.772, 3.32, 14.118], [6.211, 6.098, 20.612], [8.644, 2.662, 22.922], [7.308, 0.83, 20.857], [2.12, 4.408, 20.8], [4.807, 0.96, 21.074], [8.316, 7.914, 24.734], [5.922, 6.16, 22.73], [3.572, 4.355, 19.254], [4.802, 4.432, 21.007], [5.919, 9.664, 22.724], [0.903, 6.147, 20.596], [-0.456, 0.919, 21.019], [7.251, 7.915, 20.954], [4.676, 7.826, 20.907], [5.924, 2.67, 22.728], [2.381, 6.13, 19.1], [8.779, 4.412, 19.331], [0.671, 6.158, 22.73], [1.921, 2.658, 24.316], [5.875, 7.915, 24.683], [6.13, 9.7, 20.565], [7.345, 4.397, 20.826], [7.171, 9.66, 24.308], [3.391, 9.656, 22.922], [9.757, 0.912, 23.208], [7.172, 2.66, 24.312], [2.179, 0.966, 20.935], [7.172, 6.161, 24.315], [1.92, 6.156, 24.317], [9.756, 7.911, 23.209], [3.064, 7.908, 24.74], [3.579, 1.005, 19.334], [3.069, 4.406, 24.742], [9.868, 5.881, 15.517], [4.505, 7.908, 23.212], [-0.428, 7.837, 21.133], [3.394, 6.158, 22.929], [8.772, 0.796, 19.341], [0.623, 7.908, 24.685], [9.76, 4.411, 23.212], [2.083, 8.117, 20.501], [0.926, 9.831, 20.563], [8.316, 0.908, 24.733], [8.643, 9.662, 22.917], [1.384, 1.028, 15.614], [3.064, 0.903, 24.735], [0.674, 2.668, 22.729], [1.721, 10.628, 18.666], [-0.424, 4.412, 21.037], [2.296, 2.692, 18.938], [0.852, 1.64, 17.586], [4.51, 4.41, 23.216], [-0.434, 6.193, 19.143], [1.023, 2.713, 20.684], [4.869, 2.658, 19.11], [3.396, 2.66, 22.929], [0.67, 9.659, 22.726], [8.319, 4.409, 24.736], [4.505, 0.908, 23.21], [3.707, 4.574, 17.141], [8.738, 7.877, 19.594], [0.627, 4.411, 24.69], [7.522, 9.58, 19.009], [8.644, 6.161, 22.926], [-0.258, 2.65, 19.116], [6.297, 6.079, 16.131], [4.878, 6.146, 19.041], [9.54, 0.948, 17.371], [3.209, 1.23, 15.293], [2.487, 4.745, 15.676], [1.127, 4.137, 14.014], [8.93, 5.911, 12.787], [9.719, 4.086, 15.776], [0.978, 3.637, 16.735], [6.606, 2.002, 16.481], [3.704, 1.133, 17.061], [3.573, 7.697, 19.236], [9.615, 9.436, 14.871], [6.783, 7.729, 13.848], [3.38, 3.106, 15.001], [-0.518, 9.493, 19.227], [4.682, 9.808, 19.137]]}, "run_times": ["melt and quench of 2 cells with the learned potential PET-MAD, 64 runs (162 atoms): 2,031 to 5,428 s each on 4 vCPUs (AMD EPYC, Intel Xeon).", "r²SCAN relaxation, 127 runs (162 atoms): 138 to 1,164 s each on 16 vCPUs (AMD EPYC, Intel Xeon).", "HSE06 single point, 4 runs (162 atoms): 661 to 1,314 s each on 16 vCPUs (AMD EPYC, Intel Xeon)."]}